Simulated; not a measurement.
{"formula": "YFeAl5", "space_group": "P4/mmm", "property": "orbital make-up of the electronic states", "method": {"name": "r²SCAN, with Löwdin's projections of the states", "program": "our DFT code", "known_error": "In our tests on 61 crystals, our DFT code and VASP agreed within 0.05 eV on a centre and 1 point on a share nine times in ten, but another choice of orbitals often changes a share by 10 to 60% of itself, and typically moves a centre by 0.1 eV, or by 0.3 for an early metal's d and 0.7 for a metal's p."}, "notes": ["Our DFT code projects the states on free atoms' orbitals, made orthogonal by Löwdin's method, and our own script averages over energy, so counts and shares are approximate.", "A shell's centre is the mean energy of the middle 80% of its filled states, over all its element's atoms, and its marks are the means around their 10% and 90% points. Its count includes its share of the bonds, so a formally empty shell has one too.", "Energies are from the Fermi level, and states are counted down to −12 eV, or −17 for Y 4d and Al 3p. A shell may have gaps between its marks, so its centre is a mean and needn't be a level. Weight in a distant band can pull a mark far out, and the centre too.", "Densities of states are of both spins, and are converged to about 5%, except beside narrow peaks and in dips. Those at the Fermi level are averaged over about 0.1 eV, so beside a steep edge they take in its tail.", "The rest of the states lies in shells that aren't named, such as most elements' outer s, or in no orbital, as between the atoms. Most metals' empty p shells aren't projected on, so their neighbours' counts and shares take in part of that weight.", "The d shell of Y is wide enough to take in part of the neighbours' states, so its weight in the filled states and at the Fermi level can be too high.", "The remaining notes are on the crystal's structure and ground state.", "r²SCAN puts the magnetic metals Cr, Fe and Co too low in energy beside many of their compounds, so one that has been made can seem unstable, most of all where that element is among its competing phases.", "r²SCAN can give a metal moments that are too large, or that the real one lacks, and can choose the wrong order."], "structure": {"cell": {"a": 4.223, "c": 6.867}, "sites": [["Y", "1a", 0, 0, 0], ["Fe", "1b", 0, 0, 0.5], ["Al", "1c", 0.5, 0.5, 0], ["Al", "4i", 0, 0.5, 0.3114]], "relaxed_in": "r²SCAN", "starting_structure": "a calculated one from the Alexandria database"}, "values": {"filled_shells": {"Y 4d": {"electrons_per_atom": 2.7, "centre_eV": -2.51, "lower_mark_eV": -5.8, "upper_mark_eV": -0.6}, "Fe 3d": {"electrons_per_atom": 7.0, "centre_eV": -2.1, "lower_mark_eV": -3.6, "upper_mark_eV": -0.7}, "Al 3p": {"electrons_per_atom": 2.1, "centre_eV": -3.26, "lower_mark_eV": -7.1, "upper_mark_eV": -0.9}}, "states_at_the_fermi_level_per_eV_per_atom": 0.28, "mean_states_per_eV_per_atom_in_ranges_from_the_fermi_level": {"−1.5 to 0 eV": 0.52, "−0.3 to 0 eV": 0.24, "0 to 0.3 eV": 0.32, "0 to 1.5 eV": 0.38}, "shares_at_the_fermi_level_percent": {"Al 3p": 42, "Fe 3d": 32, "Y 4d": 17, "the rest": 9}, "states_at_the_fermi_level_per_eV_per_atom_of_its_element": {"Y 4d": 0.33, "Fe 3d": 0.63, "Al 3p": 0.16}}, "ground_state": {"method": "r²SCAN", "program": "our DFT code", "energy_above_hull_meV_per_atom": 37, "magnetic_order": "antiferromagnetic"}, "notes_on_the_results": {"notes": ["Within 1.5 eV of the Fermi level the density of states, per eV and atom and averaged over about 0.1 eV, is highest (0.81) at −0.90 eV. Within 1.5 eV of the Fermi level it is lowest (0.22) at −0.15 eV."]}, "run_times": {"this_property": ["Our DFT code, r²SCAN single point with density of states (14 atoms, 7×7×7 k-mesh, 12×12×12 k-mesh for the density of states, spin-polarised): 55 s on 16 vCPUs (AMD EPYC)."]}}